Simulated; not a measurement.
{"formula": "CuC10N2H8Br4", "space_group": "P-1", "property": "electric field gradients and quadrupole couplings", "method": {"name": "r²SCAN+rVV10", "program": "dft", "known_error": "In our tests on 74 crystals, none a known magnet or with a U, 83 quadrupole couplings lay typically 10% from the measured ones, but small ones can be far off, and in four salts with nearly degenerate d orbitals Fe's Mössbauer splittings were mostly 1.6 to 3 times too large."}, "notes": ["The gradients are for atoms at rest. Vzz is the tensor's principal value of largest size. A coupling is the size of eQVzz/h, for the isotope's tabulated quadrupole moment Q (Stone, IAEA, INDC(NDS)-0833, 2021). A site's number counts its element's sites in the structure's order.", "The gradients are those of the magnetic state, whose order, uneven filling of the orbitals or slight distortion can give a site a gradient or an asymmetry that the structure's symmetry forbids. Where it makes a site's atoms differ, the largest is given. An NQR line leaves out the hyperfine field of that order, which would split it.", "Our tests had no ²H, and no ¹⁴N in a molecule. Where water or a CH₃, NH₃ or NH₄ group turns, a measured coupling is an average, and can be far smaller.", "The remaining notes are on the crystal's structure and ground state.", "r²SCAN binds monovalent Cu in halides too weakly against divalent Cu and the metal, by 0.3 to 0.5 eV for each Cu atom in our tests against measurement. So it makes the real CuCl, CuBr and CuI unstable, and halides with less Cu too stable.", "Without a U, the gap in r²SCAN+rVV10 of a compound with moments on an open d shell can be several times too narrow.", "r²SCAN+rVV10 can choose the wrong magnetic order, or give one to a crystal that really has none."], "caution": "Some of these results are doubtful; see the notes after them.", "structure": {"cell": {"a": 6.03, "b": 7.276, "c": 8.58, "alpha": 100.53, "beta": 95.25, "gamma": 111.99}, "sites": [["N", "2i", 0.1028, 0.154, 0.8364], ["H", "2i", 0.1539, 0.7997, 0.5107], ["H", "2i", 0.2706, 0.4373, 0.5001], ["H", "2i", 0.4089, 0.5124, 0.2644], ["H", "2i", 0.4645, 0.2925, 0.9438], ["Cu", "1a", 0, 0, 0], ["C", "2i", 0.0131, 0.7734, 0.4115], ["C", "2i", 0.0647, 0.8704, 0.2867], ["C", "2i", 0.226, 0.358, 0.5957], ["C", "2i", 0.3341, 0.28, 0.8423], ["C", "2i", 0.4023, 0.3858, 0.7243], ["Br", "2i", 0.0773, 0.7191, 0.8464], ["Br", "2i", 0.3849, 0.0467, 0.2778]], "relaxed_in": "r²SCAN+rVV10", "starting_structure": "a measured one from the Crystallography Open Database"}, "values": {"sites": {"N": {"Vzz_1e21_V_per_m2": -5.21, "asymmetry": 0.18, "isotope": "14N", "quadrupole_coupling_size_MHz": 2.58, "highest_NQR_line_MHz": 2.05}, "H1": {"Vzz_1e21_V_per_m2": 2.86, "asymmetry": 0.06, "isotope": "2H", "quadrupole_coupling_size_MHz": 0.198, "highest_NQR_line_MHz": 0.151}, "H2": {"Vzz_1e21_V_per_m2": 2.86, "asymmetry": 0.04, "isotope": "2H", "quadrupole_coupling_size_MHz": 0.197, "highest_NQR_line_MHz": 0.15}, "H3": {"Vzz_1e21_V_per_m2": 2.74, "asymmetry": 0.07, "isotope": "2H", "quadrupole_coupling_size_MHz": 0.189, "highest_NQR_line_MHz": 0.145}, "H4": {"Vzz_1e21_V_per_m2": 2.72, "asymmetry": 0.08, "isotope": "2H", "quadrupole_coupling_size_MHz": 0.188, "highest_NQR_line_MHz": 0.145}, "Cu": {"Vzz_1e21_V_per_m2": -4.13, "asymmetry": 0.31, "Vzz_axis": "at 88° to its shortest bond (to N)", "isotope": "63Cu", "quadrupole_coupling_size_MHz": 22.0, "highest_NQR_line_MHz": 11.2}, "C1": {"Vzz_1e21_V_per_m2": 2.63, "asymmetry": 0.36}, "C2": {"Vzz_1e21_V_per_m2": -2.4, "asymmetry": 0.4}, "C3": {"Vzz_1e21_V_per_m2": 3.85, "asymmetry": 0.07}, "C4": {"Vzz_1e21_V_per_m2": -3.02, "asymmetry": 0.87}, "C5": {"Vzz_1e21_V_per_m2": 3.04, "asymmetry": 0.13}, "Br1": {"Vzz_1e21_V_per_m2": 27.6, "asymmetry": 0.2, "isotope": "79Br", "quadrupole_coupling_size_MHz": 206, "highest_NQR_line_MHz": 104}, "Br2": {"Vzz_1e21_V_per_m2": 75.3, "asymmetry": 0.06, "isotope": "79Br", "quadrupole_coupling_size_MHz": 562, "highest_NQR_line_MHz": 281}}}, "ground_state": {"method": "r²SCAN+rVV10", "program": "dft", "energy_above_hull_meV_per_atom": 298, "magnetic_order": "ferromagnetic", "kind_of_order_is_decided_in_this_method": false}, "notes_on_the_results": {"notes": ["By Löwdin's projections, Cu's d orbitals hold 9.43 electrons, and dxy + dx²−y² − (dxz + dyz)/2 − dz² is −0.47, with z along the axis of Vzz. These counts move charge from anions to cations, so they compare only between sites with like neighbours, and to about 0.03 electron. A positive imbalance makes Vzz more positive, but uneven p orbitals, which aren't counted, often outweigh it.", "Where the asymmetry is near 1, Vzz's sign and axis say little.", "The remaining notes are on the crystal's structure and ground state.", "The magnetic order is undecided, since the lowest states are too close to rank with confidence."]}, "run_times": {"this_property": ["r²SCAN+rVV10 single point with electric field gradients (25 atoms, 120 k-points, spin-polarised): 36 s on 16 vCPUs (AMD EPYC).", "r²SCAN+rVV10 single point (25 atoms, 120 k-points, spin-polarised): 42 s on 16 vCPUs (AMD EPYC).", "Together these used 21 vCPU-minutes."]}}